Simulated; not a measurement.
{"formula": "La2Rh3Ga5", "space_group": "Ibam", "property": "electric field gradients and quadrupole couplings", "method": {"name": "r²SCAN", "program": "dft", "known_error": "In our tests on 74 crystals, 83 quadrupole couplings of various elements lay typically 10% from the measured ones, and within 25% four times in five, though small ones can be far off."}, "notes": ["The gradients are for atoms at rest. Vzz is the tensor's principal value of largest size. A coupling is the size of eQVzz/h, for the isotope's tabulated quadrupole moment Q (Stone, IAEA, INDC(NDS)-0833, 2021). A site's number counts its element's sites in the structure's order."], "caution": "Some of these results are doubtful; see the notes after them.", "structure": {"cell": {"a": 10.197, "b": 12.787, "c": 5.802}, "sites": [["La", "8j", 0.2257, 0.3635, 0], ["Rh", "4a", 0, 0, 0.25], ["Rh", "8j", 0.0967, 0.6448, 0], ["Ga", "4b", 0.5, 0, 0.25], ["Ga", "8g", 0, 0.2089, 0.25], ["Ga", "8j", 0.1637, 0.0932, 0]], "relaxed_in": "r²SCAN", "starting_structure": "a calculated one from the Alexandria database"}, "values": {"sites": {"La": {"Vzz_1e21_V_per_m2": 4.07, "asymmetry": 0.46, "isotope": "139La", "quadrupole_coupling_size_MHz": 20.3, "highest_NQR_line_MHz": 4.24}, "Rh1": {"Vzz_1e21_V_per_m2": -3.69, "asymmetry": 0.3}, "Rh2": {"Vzz_1e21_V_per_m2": -5.48, "asymmetry": 0.82}, "Ga1": {"Vzz_1e21_V_per_m2": -5.82, "asymmetry": 0.13, "Vzz_axis": "along b", "isotope": "69Ga", "quadrupole_coupling_size_MHz": 24.1, "highest_NQR_line_MHz": 12.1}, "Ga2": {"Vzz_1e21_V_per_m2": 6.88, "asymmetry": 0.75, "Vzz_axis": "at 68° to its shortest bond (to Rh)", "isotope": "69Ga", "quadrupole_coupling_size_MHz": 28.4, "highest_NQR_line_MHz": 15.5}, "Ga3": {"Vzz_1e21_V_per_m2": -7.62, "asymmetry": 0.83, "Vzz_axis": "at 36° to its shortest bond (to Rh)", "isotope": "69Ga", "quadrupole_coupling_size_MHz": 31.5, "highest_NQR_line_MHz": 17.5}}}, "ground_state": {"method": "r²SCAN", "program": "dft", "energy_above_hull_meV_per_atom": 0, "magnetic_order": "none"}, "notes_on_the_results": {"notes": ["By Löwdin's projections, Ga1's p orbital along the axis of Vzz holds 0.74 electrons, and the two across it 0.67 each on average; Ga2's p orbital along the axis of Vzz holds 0.63 electrons, and the two across it 0.78 each on average; Ga3's p orbital along the axis of Vzz holds 0.81 electrons, and the two across it 0.70 each on average. These counts move charge from anions to cations, so they compare only between sites with like neighbours, and to about 0.03 electron. In our tests an imbalance of under 0.2 electron followed the gradient poorly.", "At La, Rh1 and Rh2, a coarser mesh of k-points may change the gradient by up to a quarter, or by 0.04 × 10²¹ V/m² where it is small.", "Where the asymmetry is near 1, Vzz's sign and axis say little."]}, "run_times": {"this_property": ["r²SCAN single point with electric field gradients, 2 runs (20 atoms): 24 s (288 k-points) and 34 s (540 k-points) on 16 vCPUs (AMD EPYC).", "r²SCAN single point (20 atoms, 288 k-points): 34 s on 16 vCPUs (AMD EPYC).", "Together these used 25 vCPU-minutes."]}}